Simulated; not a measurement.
{"formula": "Gd4Ni13C4", "space_group": "Cmmm", "property": "relaxed structure and formation energy", "method": {"name": "r²SCAN", "program": "dft", "known_error": "On alloys and other crystals with few anions or none in our tests, it missed measured formation enthalpies by 0.05 eV per atom and volumes by 1.5% on average. Its competing phases and elements may have used any of our builds. Put on one zero, their energies agreed within 0.13 meV per atom in nine of ten, but about one magnetic run in fifty ended in another state."}, "notes": ["A learned potential took the relaxation's first steps, and DFT finished it. No distortion of lower symmetry was looked for, except any that an order of spins or orbitals brings, so the crystal may be unstable against one.", "The hull is built from a list of measured and predicted phases of these elements, in the same method. Most of those were relaxed by a learned potential and then loosely by DFT, which in a few left the potential's cell as it was.", "In our tests the cohesive energies of 22 transition metals missed by 0.4 eV per atom on average, and a compound carries its elements' errors in proportion.", "The states at the Fermi level are averaged over about 0.1 eV.", "A label such as Gd1 counts that element's sites, in the structure's order.", "Our list of phases has no other structure of this formula, so none was compared.", "r²SCAN can give a metal moments that are too large, or that the real one lacks, and can choose the wrong order."], "caution": "Some of these results are doubtful; see the notes after them.", "structure": {"cell": {"a": 11.706, "b": 11.92, "c": 3.865}, "sites": [["Gd", "4g", 0.1531, 0, 0], ["Gd", "4i", 0, 0.311, 0], ["Ni", "2c", 0.5, 0, 0.5], ["Ni", "4e", 0.25, 0.25, 0], ["Ni", "4g", 0.3778, 0, 0], ["Ni", "8q", 0.1082, 0.1766, 0.5], ["Ni", "8q", 0.1815, 0.3916, 0.5], ["C", "4f", 0.25, 0.25, 0.5], ["C", "4j", 0, 0.057, 0.5]], "relaxed_in": "r²SCAN", "before_relaxation": {"source": "a calculated one from the Materials Project", "space_group": "Cmmm", "cell": {"a": 11.699, "b": 11.931, "c": 3.863}, "sites": [["Gd", "4g", 0.153, 0, 0], ["Gd", "4i", 0, 0.3117, 0], ["Ni", "2c", 0.5, 0, 0.5], ["Ni", "4e", 0.25, 0.25, 0], ["Ni", "4g", 0.3776, 0, 0], ["Ni", "8q", 0.1079, 0.1767, 0.5], ["Ni", "8q", 0.1818, 0.3917, 0.5], ["C", "4f", 0.25, 0.25, 0.5], ["C", "4j", 0, 0.057, 0.5]]}}, "values": {"formation_energy_eV_per_atom": -0.305, "energy_above_hull_meV_per_atom": 10, "cohesive_energy_eV_per_atom": 5.4, "band_gap_eV": 0.0, "states_at_fermi_level_per_eV_per_atom": 0.4, "unenhanced_sommerfeld_coefficient_mJ_per_K2_per_mol_of_atoms": 0.94, "density_g_per_cm3": 8.87, "volume_Å3_per_atom": 12.84, "magnetic_order": "ferrimagnetic", "kind_of_order_is_decided_in_this_method": false, "net_moment_μB_per_formula_unit": 27.24, "dimensions_of_bonding": 3, "is_polar": false, "nearest_neighbours_Å": {"C–C": 1.36, "Ni–C": 1.87, "Ni–Ni": 2.4, "Gd–Ni": 2.63}, "neighbours": {"Gd1": "11 Ni at 2.63 to 3.19 Å, 4 C at 2.72 Å and 1 Gd at 3.58 Å", "Gd2": "14 Ni at 2.67 to 3.03 Å", "Ni1": "8 Ni (4 at 2.40 and 4 at 2.49 Å) and 4 Gd at 2.97 Å [distorted icosahedron]", "Ni2": "2 C at 1.93 Å (180° apart), 8 Ni at 2.69 Å and 4 Gd (2 at 3.02 and 2 at 3.19 Å)", "Ni3": "7 Ni (2 at 2.40, 4 at 2.43 and 1 at 2.86 Å) and 3 Gd (1 at 2.63 and 2 at 2.67 Å)", "Ni4": "2 C at 1.88 and 1.91 Å (159° apart), 5 Ni at 2.53 to 2.70 Å and 4 Gd (2 at 2.81 and 2 at 2.91 Å)", "Ni5": "1 C at 1.87 Å, 8 Ni at 2.43 to 2.70 Å and 4 Gd at 3.03 Å", "C1": "6 Ni (2 at 1.87, 2 at 1.88 and 2 at 1.93 Å) [CNi₆ octahedron]", "C2": "1 C at 1.36 Å, 2 Ni at 1.91 Å and 4 Gd at 2.72 Å"}, "lowest_mixture_of_other_formulas": [{"formula": "Gd2Ni5C3", "space_group": "P4/mbm", "share_of_atoms": 0.635, "formation_energy_eV_per_atom": -0.336, "structure_is_by_analogy": true}, {"formula": "GdNi5", "space_group": "P6/mmm", "share_of_atoms": 0.302, "formation_energy_eV_per_atom": -0.274, "structure_is_from": "the Materials Project"}, {"formula": "Gd5Ni19", "space_group": "R-3m", "share_of_atoms": 0.064, "formation_energy_eV_per_atom": -0.302, "structure_is_by_analogy": true}], "energy_above_that_mixture_meV_per_atom": 10}, "notes_on_the_results": {"notes": ["Through its 4 C, Gd1 shares a face with 1 Gd, and edges with 4 Gd. That count leaves out Ni.", "The formation energy is relative to ferromagnetic hcp Gd, ferromagnetic fcc Ni and graphite.", "The relaxed crystal is itself among the listed phases, one from the Materials Project, and the Materials Project or the COD lists a sample in its space group.", "The magnetic order is undecided, since the lowest states are too close to rank with confidence."]}, "run_times": {"relaxation_and_ground_state": ["The learned potential PET-OMat, first guess at the structure, which DFT may not use (21 atoms): 11 s on 4 vCPUs (AMD EPYC).", "r²SCAN single point (21 atoms, 40 k-points, spin-polarised): 2.5 min on 16 vCPUs (AMD EPYC).", "r²SCAN relaxation, 2 runs (spin-polarised): 40 s (21 atoms, 168 k-points, 5 steps) and 2.5 min (42 atoms, 162 k-points, 4 steps) on 16 vCPUs (AMD EPYC).", "r²SCAN single point, 30 runs (spin-polarised): from 14 s (21 atoms, 160 k-points, light settings) to 2.1 min (42 atoms, 96 k-points, light settings) on 16 vCPUs, summing to 31 min.", "r²SCAN single point with band energies (21 atoms, 324 k-points, bands at 139 k-points, spin-polarised): 64 s on 16 vCPUs (AMD EPYC).", "Together these used 10 vCPU-hours."]}}